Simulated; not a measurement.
{"formula": "CuMgF5", "space_group": "Immm", "property": "magnetic ordering temperature, exchange couplings and magnons", "method": {"name": "r²SCAN fit to collinear orders' energies, with a classical Monte Carlo", "program": "The DFT code and UppASD 6.0.2", "known_error": "Our tests had too few crystals with such spins to give its error."}, "notes": ["The couplings are from the energies of collinear orders, with the relaxed crystal held. 20 runs were made, in cells of up to 28 atoms. The k-meshes have 30 to 80 points.", "The Curie–Weiss temperature is much rougher than an ordering temperature, and can have the wrong sign where couplings compete.", "With the same couplings, quantum spins S would have mean-field and Curie–Weiss temperatures (S + 1)/S times as large as these classical ones.", "The remaining notes are on the crystal's structure and ground state.", "r²SCAN can choose the wrong magnetic order, or give one to a crystal that really has none."], "caution": "Some of these results are doubtful; see the notes after them.", "structure": {"cell": {"a": 3.64, "b": 6.168, "c": 7.499}, "sites": [["Cu", "2a", 0, 0, 0], ["Mg", "2c", 0.5, 0.5, 0], ["F", "2b", 0, 0.5, 0.5], ["F", "4g", 0, 0.307, 0], ["F", "4i", 0, 0, 0.2479]], "relaxed_in": "r²SCAN", "starting_structure": "a calculated one from the Alexandria database"}, "values": {"neel_temperature_K": null}, "ground_state": {"method": "r²SCAN", "program": "dft", "energy_above_hull_meV_per_atom": 80, "magnetic_order": "antiferromagnetic"}, "notes_on_the_results": {"notes": ["This fit gave KCuF₃ five times its measured temperature, so with spins on Cu none of the figures below is given as a value.", "They are fitted to E = −Σ J e·e over pairs of unit vectors, so a positive J favours parallel spins. There are 7 couplings, out to 7.5 Å, which take in those of longer bonds. Of the couplings, 2 are too small to tell from none, and taken as none. The fit misses the energies by 0.11 meV per spin, where those energies span 230 meV per spin. The spins are Cu 2.0 μB, by the orders' net moments.", "The chief couplings in meV, each with the first atom's number of such neighbours and how their spins lie: Cu–Cu −107.4 (2 at 3.64 Å, opposed), −0.04 (8 at 5.18 Å, half opposed), −6.9 (2 at 6.17 Å, opposed), −0.25 (4 at 7.16 Å, parallel), −9.2 (2 at 7.28 Å, parallel).", "All of one atom's couplings add up to: Cu +209 meV. In such a sum each counts as positive where it favours this order. In the model, parallel spins lie 229 meV per spin above this order, with the structure held.", "In the model this order is stable against every small turn, so no spiral, canting or other order lies lower.", "In a classical Monte Carlo (UppASD) it orders at 155 K, against 809 K in mean field. In one direction its order has next to no stiffness, since its layers or chains are hardly coupled or since couplings cancel, and a lone layer or chain of such spins never quite orders. So the Monte Carlo's figure is only an estimate: the temperature at which the order spreads across the finite sample that was simulated, or across one of its layers. Whether and where the real crystal orders would depend on its anisotropy and on quantum fluctuations, which are left out. The Curie–Weiss temperature is −960 K for these classical spins.", "Magnons, by UppASD's linear spin-wave theory without anisotropy: their band is 191 meV wide, and long waves travel at 99 km/s in the fastest direction. The long waves' speed in the slowest direction couldn't be settled.", "The remaining notes are on the crystal's structure and ground state.", "Another structure of this formula, one from the Materials Project in space group C2/c, lies 21 meV per atom below the crystal.", "Without a U, the gap in r²SCAN of a compound with moments on an open d shell can be several times too narrow."]}, "run_times": {"this_property": ["r²SCAN single point, 14 runs (spin-polarised): from 15 s (14 atoms, 60 k-points) to 37 s (28 atoms, 32 k-points) on 4 vCPUs (Intel Xeon), summing to 5.5 min.", "r²SCAN single point, 6 runs (28 atoms, 30 k-points, spin-polarised): 5 to 8 s each on 16 vCPUs (AMD EPYC), summing to 38 s.", "UppASD, classical Heisenberg Monte Carlo temperature scan with the model's ground state and spin waves (2 spins and 18 couplings per cell, supercells of some thousands of spins): 20 s on 16 vCPUs (Intel Xeon).", "Together these used 37 vCPU-minutes."]}}